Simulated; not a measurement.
{"formula": "Cu2ZnSnS4", "space_group": "I-42m", "property": "point defect", "of": {"defect": "Cu on Zn's site"}, "method": {"name": "DD-RSH-CAM supercell at one k-point, with the atoms held where r²SCAN left them after a search in PBEsol, and corrected for its size", "program": "VASP 6.6.1, with our DFT code for the band gap and the permittivities, and pydefect 0.10.1 for the correction", "known_error": "This sort of defect wasn't checked systematically, but donors' levels deeper than 0.1 eV were 0.4 eV from measured ones on average, and anion vacancies' 0.2 eV."}, "notes": ["Those differ slightly, which adds to the error of any difference between the runs, and can by itself fail a check.", "Charges from +1 to −3 were calculated, in a supercell of 48 atoms whose images lie 10.1 Å apart. There, at one mean-value k-point, away from Γ, VASP relaxed 14 defect structures with PBEsol, and then, with r²SCAN, the best at each charge that the defect held. A relaxation stops, often at its first step in the second functional, once it is predicted to gain under 4 meV more in the first or 8 meV in the second, and that gain is counted. One that runs out of steps may have up to 50 meV left. The size correction (after Kumagai and Oba) uses a static permittivity of 10.5 to 11.2 by axis, from our DFT code's perturbation theory with r²SCAN. That functional gives this crystal a direct gap of only 0.33 eV, so the permittivity is a rough one, from a coarse k-mesh that avoids the points of high symmetry.", "Where Cu has a partly filled d or f shell, its levels are less sure, since its structures and spins are r²SCAN's, and a hybrid too can misplace such a shell.", "Each charge's spin was chosen in PBEsol, at a k-point that splits degenerate levels, so a higher one may be the true one. Only the nearest neighbours are listed, so longer bonds may be left out.", "The remaining notes are on the crystal's structure and ground state.", "r²SCAN puts Cu's and Ag's filled d levels too high, so such a compound's gap is typically 0.6 to 1.1 eV too narrow, and can close."], "caution": "Some of these results are doubtful; see the notes after them.", "structure": {"cell": {"a": 5.404, "c": 10.855}, "sites": [["Cu", "4d", 0, 0.5, 0.25], ["Zn", "2a", 0, 0, 0], ["Sn", "2b", 0, 0, 0.5], ["S", "8i", 0.2424, 0.2424, 0.1328]], "relaxed_in": "r²SCAN", "starting_structure": "a calculated one from the Materials Project"}, "values": {"host_band_gap_eV": 1.56, "stable_charges": [1, 0, -1], "transition_levels": [{"charges": "+1/0", "above_valence_band_eV": 0.26, "below_conduction_band_eV": 1.3}, {"charges": "0/-1", "above_valence_band_eV": 0.93, "below_conduction_band_eV": 0.63}]}, "ground_state": {"method": "r²SCAN", "program": "our DFT code", "energy_above_hull_meV_per_atom": 5, "magnetic_order": "none"}, "notes_on_the_results": {"notes": ["VASP then ran DD-RSH-CAM on three of the defect's structures and on the perfect cell, with the atoms held. Those are the states that were stable in r²SCAN or might become so, and the hybrid hasn't tested any other charge. The valence-band top is the perfect cell's highest level, moved by r²SCAN's step from its k-point to the true top, and the gap of 1.6 eV is DD-RSH-CAM's by our DFT code. These values leave out spin–orbit coupling, which hardly changes the ground state's gap. DD-RSH-CAM's share of exact exchange falls from 100% at short range to 11% at long range, which is the inverse of the crystal's electronic permittivity, and is half way between at 0.4 Å. In our tests DD-RSH-CAM gives Cu₂O its measured gap, but makes those of CuCl, CuBr and CuI 0.5 to 0.8 eV too wide.", "As the Fermi level rises through the gap, the defect's charge goes from +1 to 0, then −1. (+1/0) lies 0.26 eV above the valence-band top and 1.30 eV below the conduction-band bottom. (0/−1) lies 0.93 eV above the valence-band top and 0.63 eV below the conduction-band bottom.", "Counting from the valence-band top, the study from r²SCAN's energies, in HSE06's gap of 1.2 eV, has (0/−1) shallow, about 0.074 eV from the valence-band top by a hydrogen-like model. Not all of that study's levels are settled.", "At a charge of −1, it has 4 S at 2.29 Å, where Zn had 4 S at 2.35 Å. At a charge of 0, with one unpaired electron and 87% of the atoms' spin on one Cu, it has 4 S at 2.29 Å, where Zn had 4 S at 2.35 Å. At a charge of +1, with two unpaired electrons and 90% of the atoms' spin on two Cu, it has 4 S at 2.29 Å, where Zn had 4 S at 2.35 Å.", "At a charge of +1, DD-RSH-CAM leaves a force of 0.9 eV/Å, net of any in the perfect cell, on an atom, so that state might gain up to some tenths of an eV by relaxing.", "Another form of this crystal is 3 meV per atom lower, so this one may be unstable to a distortion that this supercell can't hold."]}, "run_times": {"this_property": ["Our DFT code, r²SCAN DFPT permittivity and Born charges with their ground state (8 atoms, 245 k-points, further k-points of its own for the field's response): 35 s on 16 vCPUs (AMD EPYC).", "Our DFT code, RPA@r²SCAN dielectric matrix at one q-point with its ground state (8 atoms, 4 k-points, 661 empty bands, 150 eV screening cutoff): 13 s on 16 vCPUs (AMD EPYC).", "Our DFT code, DD-RSH-CAM single point (8 atoms, 5×5×5 k-mesh): 60 s on 16 vCPUs (AMD EPYC).", "Our DFT code, DD-RSH-CAM's screened stand-in single point with band energies (8 atoms, 5×5×5 k-mesh, bands at 1 k-point): 63 s on 16 vCPUs (AMD EPYC).", "Our DFT code, HSE06 single point with band energies (8 atoms, 5×5×5 k-mesh, bands at 1 k-point): 46 s on 16 vCPUs (AMD EPYC).", "Our DFT code, r²SCAN single point with band energies (8 atoms, 147 k-points, bands at 4 k-points): 7 s on 4 vCPUs (AMD EPYC).", "Our DFT code, r²SCAN DFPT permittivity and Born charges with their ground state (8 atoms, 75 k-points): 5.6 min on 4 vCPUs (AMD EPYC).", "Our DFT code, r²SCAN DFPT Γ-point phonons with their ground state (8 atoms, 75 k-points): 5.6 min on 16 vCPUs (AMD EPYC).", "pydefect, finite-size charge corrections, 17 runs: 2 to 3 s each on 4 vCPUs, summing to 38 s.", "Its runs, timed or not, include those on the perfect crystal, and the semilocal search for the defect's structures."]}}